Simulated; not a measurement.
{"material": "amorphous Si₅₂Ca₂₉P₁₁B₈ oxide", "family": "silicate glasses and oxynitrides", "design": {"base": "Si", "second": "B", "second_percent": 8, "third": "Ca", "third_percent": 29, "fourth": "P", "fourth_percent": 11, "nitrogen": 0}, "nominal_atomic_percent": {"B": 2.94, "Ca": 10.64, "O": 63.3, "P": 4.04, "Si": 19.08}, "method": "One cell of this glass, which learned potentials quenched from the melt and DFT then relaxed. One cell's values scatter about the glass's. Springs kept the hot anions from pairing. So fast a quench leaves more disorder than a real glass has, and the composition may really crystallise or unmix. VASP then calculated the cells in r²SCAN+rVV10 at one k-point, without spin. A learned potential proposes how the ions follow a strain or a field, and directions in which it slides are pinned. That can leave one cell's modulus a fifth too high. The moduli are Voigt's averages, an upper bound. Neighbours are counted within 1.32 times the cation's usual distance to its three nearest anions, and their means are over the cations. The mean bond length averages each kind of bond's median. The formation energy is from the elements' crystals and molecules, with no correction. The electrons' responses are plain r²SCAN's. The spectrum is of independent electrons on a finer mesh, with the empty bands raised by HSE06's shift. Tauc's line is fitted where α is 30,000 to 200,000 per cm, and no gap is given where it ends well below the cells' lowest transitions. The index is at 633 nm, from ε∞ in a finite field, with that spectrum's dispersion.", "check_against_measurements": {"summary": "Against measurements on dense films and bulk glasses of oxides and oxynitrides, this method's mean error, and its root-mean-square error in a change, were: density 1% low and 5% (45 cases); Young's modulus 18% low and 21% (29 cases); index 1% high and 3% (34 cases); dielectric constant κ 3% low and 37% (76 cases); Tauc gap 13% low and 23% (31 cases, and 1 with no value). Over amorphous materials of all sorts, they were 1% high and 2% for 50 bond lengths, and 1% high and 13% for 53 coordination numbers. No formation energy or thermal conductivity was compared.", "properties": {"density": {"bar": "met", "least_change_taken_as_resolved": "12%"}, "Young's modulus": {"bar": "missed, with an error in a change of 21% (23% among films), against a bar of 11% and 64% for predicting no change", "least_change_taken_as_resolved": "26%"}, "refractive index": {"bar": "missed, with an error in a change of 4.1% among films, against a bar of 3.5% and 19% for predicting no change", "least_change_taken_as_resolved": "7%"}, "dielectric constant κ": {"bar": "missed, with an error in a change of 37% (45% among films), against a bar of 15% and 90% for predicting no change", "least_change_taken_as_resolved": "45%"}, "Tauc gap": {"bar": "missed, with an error in a change of 23%, against a bar of 9% and 39% for predicting no change", "least_change_taken_as_resolved": "26%"}, "mean bond length": {"bar": "missed, with an error in a change of 2.7% among films, against a bar of 2% and 22% for predicting no change", "least_change_taken_as_resolved": "4%"}, "mean coordination number": {"bar": "missed, with an error in a change of 13% (15% among films), against a bar of 10% and 69% for predicting no change", "least_change_taken_as_resolved": "17%"}}}, "atoms_in_the_cell": {"B": 2, "Ca": 11, "O": 62, "P": 4, "Si": 19}, "density_g_per_cm3": 2.485, "youngs_modulus_gpa": 56.204, "mean_coordination": 4.444, "mean_bond_length_angstrom": 1.897, "formation_energy_ev_per_atom": -3.026, "static_dielectric_constant": 5.934, "refractive_index": 1.543, "tauc_gap_ev": 6.971, "bulk_modulus_gpa": 39.904, "shear_modulus_gpa": 22.211, "electronic_dielectric_constant": 2.35, "hse06_gap_between_levels_at_gamma_ev": 6.072, "failures": [], "structure_from_the_learned_potential": {"cubic_cell_side_angstrom": 11.231, "positions_angstrom": {"B": [[8.228, 0.127, 3.349], [9.512, 6.158, 7.906]], "Ca": [[7.946, 0.044, 6.391], [5.222, 1.153, 4.039], [0.288, 7.725, 10.268], [2.468, 6.28, 0.971], [0.748, 2.243, 2.811], [7.628, 9.536, 9.39], [8.26, 3.285, 3.1], [3.562, 10.455, 10.03], [2.778, 2.654, 10.801], [4.132, 8.396, 3.279], [3.933, 7.769, 7.364]], "O": [[7.476, 1.113, 3.82], [1.127, 10.038, 10.093], [4.766, 3.29, 0.802], [3.363, 3.845, 2.955], [2.748, 1.19, 2.965], [3.405, 0.512, 6.383], [4.41, 9.984, 7.89], [9.871, 1.911, 2.035], [2.746, 6.355, 3.255], [5.697, 11.108, 5.921], [5.667, 9.282, 10.424], [11.153, 6.549, 4.028], [3.901, 9.365, 5.554], [9.675, 1.261, 6.776], [4.023, 7.953, 0.858], [10.554, 4.768, 2.1], [10.961, 2.893, 8.573], [1.502, 7.412, 6.013], [0.485, 5.714, 11.128], [3.299, 4.9, 5.404], [10.919, 9.949, 2.667], [5.908, 3.191, 3.245], [3.937, 5.359, 7.859], [9.72, 4.22, 4.465], [8.503, 0.996, 10.992], [9.651, 5.166, 8.799], [6.541, 7.035, 0.368], [6.028, 7.314, 6.745], [7.412, 0.371, 8.674], [1.111, 4.274, 3.992], [5.616, 4.547, 9.767], [0.947, 8.068, 1.136], [10.686, 8.839, 5.024], [6.26, 8.109, 3.417], [9.911, 9.46, 10.052], [1.808, 7.411, 8.56], [6.328, 2.136, 10.411], [10.005, 3.722, 10.939], [3.515, 0.685, 0.588], [8.464, 11.015, 2.021], [8.389, 2.859, 9.082], [3.018, 2.968, 7.142], [3.119, 4.902, 10.401], [1.644, 8.638, 3.666], [1.392, 5.106, 7.223], [4.48, 10.692, 2.622], [7.118, 4.399, 0.695], [2.967, 1.173, 9.029], [5.185, 5.502, 2.029], [10.671, 0.395, 9.075], [8.954, 8.238, 3.053], [7.927, 8.951, 7.06], [4.671, 7.008, 9.684], [1.065, 1.199, 7.113], [8.022, 7.153, 5.193], [8.234, 6.519, 7.563], [7.702, 6.02, 2.673], [10.761, 0.063, 0.343], [1.126, 3.312, 0.897], [8.885, 10.565, 4.305], [2.149, 10.296, 1.754], [10.609, 6.881, 7.515]], "P": [[3.27, 0.142, 1.991], [7.491, 7.559, 6.611], [4.397, 10.496, 6.444], [10.954, 10.585, 10.174]], "Si": [[7.649, 7.429, 3.587], [9.765, 3.657, 9.35], [6.011, 3.586, 10.995], [2.607, 1.435, 7.507], [0.674, 7.81, 4.688], [9.404, 0.737, 1.069], [2.881, 4.533, 6.918], [10.842, 1.453, 7.78], [4.847, 3.921, 2.337], [2.627, 4.939, 3.924], [9.842, 9.381, 3.746], [10.847, 4.994, 3.701], [7.678, 1.539, 9.709], [11.191, 4.404, 0.615], [4.276, 5.431, 9.475], [5.212, 7.883, 11.032], [1.004, 6.681, 7.408], [6.67, 5.831, 1.431], [1.061, 9.189, 2.22]]}}, "structure_relaxed_by_dft": {"cubic_cell_side_angstrom": 11.216, "positions_angstrom": {"B": [[8.2, 0.114, 3.292], [9.526, 6.156, 7.873]], "Ca": [[7.997, 0.008, 6.343], [5.254, 1.131, 4.014], [0.391, 7.761, 10.316], [2.561, 6.3, 1.05], [0.855, 2.191, 2.794], [7.656, 9.491, 9.337], [8.267, 3.304, 3.141], [3.606, 10.403, 10.014], [2.749, 2.635, 10.778], [4.083, 8.363, 3.326], [3.925, 7.768, 7.353]], "O": [[7.502, 1.13, 3.795], [1.126, 10.085, 9.997], [4.749, 3.187, 0.78], [3.273, 3.996, 2.834], [3.104, 1.481, 2.933], [3.494, 0.544, 6.396], [4.476, 9.969, 7.884], [9.932, 1.868, 2.083], [2.69, 6.436, 3.371], [5.746, 11.051, 5.888], [5.727, 9.251, 10.404], [11.165, 6.567, 3.904], [3.889, 9.365, 5.574], [9.739, 1.251, 6.645], [4.128, 7.939, 0.919], [10.449, 4.651, 2.15], [10.988, 2.824, 8.548], [1.492, 7.423, 5.958], [0.485, 5.822, 0.14], [3.284, 4.816, 5.397], [10.726, 9.738, 2.526], [5.832, 3.2, 3.248], [3.88, 5.357, 7.867], [9.638, 4.335, 4.556], [8.531, 1.132, 10.98], [9.766, 5.151, 8.728], [6.609, 6.982, 0.345], [6.009, 7.266, 6.805], [7.506, 0.353, 8.638], [1.072, 4.274, 4.007], [5.557, 4.511, 9.747], [1.333, 8.359, 1.045], [10.616, 8.789, 4.97], [6.16, 7.947, 3.519], [9.92, 9.406, 10.051], [1.786, 7.423, 8.527], [6.307, 2.098, 10.3], [10.055, 3.773, 10.887], [3.399, 0.582, 0.581], [8.418, 11.03, 1.951], [8.409, 2.888, 9.028], [2.93, 2.963, 7.194], [3.071, 4.901, 10.419], [1.616, 8.747, 3.659], [1.348, 5.13, 7.185], [4.298, 10.573, 2.636], [7.107, 4.318, 0.653], [3.047, 1.146, 9.045], [5.139, 5.453, 1.896], [10.55, 0.347, 9.003], [8.819, 8.085, 3.049], [7.923, 8.898, 7.025], [4.652, 6.994, 9.706], [1.113, 1.056, 7.166], [7.978, 7.028, 5.237], [8.217, 6.494, 7.619], [7.616, 5.873, 2.706], [10.74, 0.075, 0.284], [1.127, 3.314, 0.911], [8.778, 10.449, 4.225], [1.768, 10.834, 2.154], [10.572, 6.922, 7.431]], "P": [[3.222, 0.246, 2.049], [7.468, 7.495, 6.638], [4.444, 10.482, 6.441], [10.924, 10.569, 10.113]], "Si": [[7.552, 7.269, 3.642], [9.81, 3.648, 9.302], [5.982, 3.521, 10.945], [2.643, 1.401, 7.533], [0.674, 7.82, 4.621], [9.415, 0.765, 1.054], [2.832, 4.522, 6.921], [10.849, 1.397, 7.727], [4.783, 3.89, 2.292], [2.579, 4.97, 3.941], [9.722, 9.239, 3.69], [10.791, 4.995, 3.726], [7.709, 1.556, 9.654], [11.175, 4.417, 0.677], [4.232, 5.424, 9.482], [5.273, 7.857, 11.035], [0.979, 6.715, 7.357], [6.663, 5.752, 1.388], [1.053, 9.35, 2.228]]}}, "run_times": ["melt and quench on the learned potential PET-MAD-S 1.6 (with VASP's single points, to correct its pressure), 6 runs (98 to 101 atoms): 6,614 to 8,567 s each on 4 vCPUs (AMD EPYC).", "r²SCAN+rVV10 relaxation in VASP, 6 runs (98 to 101 atoms): 311 to 1,394 s each on 16 vCPUs (AMD EPYC, Intel Xeon).", "r²SCAN response to a field in VASP, 4 runs (98 to 101 atoms): 1,269 to 1,891 s each on 16 vCPUs (AMD EPYC).", "r²SCAN response to a field in VASP (again, by damped steps, as the Born charges had missed their sum rule), 2 runs (98 to 101 atoms): 1,033 to 2,624 s each on 16 vCPUs (AMD EPYC, Intel Xeon).", "r²SCAN+rVV10 force constants in VASP, 4 runs (98 to 101 atoms): 457 to 1,129 s each on 16 vCPUs (AMD EPYC, Intel Xeon).", "r²SCAN+rVV10 elastic constants in VASP, 5 runs (98 to 101 atoms): 676 to 1,458 s each on 16 vCPUs (AMD EPYC).", "HSE06 levels in VASP, 4 runs (98 to 101 atoms): 155 to 291 s each on 16 vCPUs (AMD EPYC, Intel Xeon).", "r²SCAN optical spectrum in VASP, 4 runs (98 to 101 atoms): 636 to 749 s each on 16 vCPUs (AMD EPYC, Intel Xeon).", "r²SCAN+rVV10 elastic constants in VASP, with no result: 778 s on 16 vCPUs (AMD EPYC)."]}